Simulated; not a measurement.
{"formula": "K3AgMn2Cl9", "space_group": "P-3m1", "property": "magnetic ordering temperature, exchange couplings and magnons", "method": {"name": "r²SCAN linear response, with a classical Monte Carlo", "program": "The DFT code and UppASD 6.0.2"}, "notes": ["The spins are turned slightly, with all the electrons free to relax, and the energy is mapped on E = −Σ J e·e over pairs of unit vectors, so a positive J favours parallel spins.", "The response leaves out the U with which the crystal was relaxed.", "The Curie–Weiss temperature is much rougher than an ordering temperature, and can have the wrong sign where couplings compete.", "A coupling's neighbours are the number of such pairs that an atom of its first site has, on average.", "The remaining notes are on the crystal's structure and ground state.", "r²SCAN+U+rVV10 can choose the wrong magnetic order, or give one to a crystal that really has none."], "caution": "Some of these results are doubtful; see the notes after them.", "values": {"curie_temperature_K": 332, "mean_field_temperature_K": 415, "curie_weiss_temperature_K": 415, "model_keeps_the_order": true, "magnon_bandwidth_meV": 72, "spin_wave_stiffness_meV_Å2": 342, "exchange_stiffness_pJ_per_m": 3.3, "mean_spins_with_what_they_induce_μB": {"Mn": 4.5}, "chief_couplings": [{"pair": "Mn–Mn", "distance_Å": 4.99, "neighbours": 3, "J_meV": 14.2}, {"pair": "Mn–Mn", "distance_Å": 7.06, "neighbours": 6, "J_meV": 4.6}, {"pair": "Mn–Mn", "distance_Å": 7.09, "neighbours": 3, "J_meV": 7.9}, {"pair": "Mn–Mn", "distance_Å": 10.0, "neighbours": 3, "J_meV": 5.9}, {"pair": "Mn–Mn", "distance_Å": 11.16, "neighbours": 6, "J_meV": -0.5}]}, "structure": {"cell": {"a": 7.06, "c": 8.678}, "sites": [["K", "1a", 0, 0, 0], ["K", "2d", "1/3", "2/3", 0.3426], ["Ag", "1b", 0, 0, 0.5], ["Mn", "2d", "1/3", "2/3", 0.834], ["Cl", "3e", 0.5, 0, 0], ["Cl", "6i", 0.1707, 0.8293, 0.6744]], "relaxed_in": "r²SCAN+U+rVV10 (U = 1.7 eV on Mn)", "starting_structure": "a calculated one from the Alexandria database"}, "ground_state": {"method": "r²SCAN+U+rVV10", "program": "dft", "energy_above_hull_meV_per_atom": 20, "magnetic_order": "ferromagnetic"}, "notes_on_the_results": {"notes": ["An oxide or a halide without a gap is often a false metal, whose couplings can be far from the real crystal's.", "In this calculation it is a metal. The moment on Ag (0.11 μB) counts as induced, and not as a spin. Induced moments are by Hirshfeld's partitioning.", "All of one atom's couplings add up to: Mn +107 meV. The model fades them out between 12 and 24 Å, and each sum is of the faded ones, though the chief couplings are given whole.", "In the model this order is stable against every small turn, so no spiral, canting or other order lies lower.", "The magnons are from linear spin-wave theory without anisotropy. The higher magnons would be broadened by the electrons' spin flips.", "The response is on a k-mesh of 288 points, with a smearing of 0.1 eV.", "A metal's distant couplings converge slowly. In our test on 142 metals of up to 16 atoms, by the force theorem, a k-mesh 1.5 times as fine, with the couplings faded out by 36 Å, changed the mean-field temperature by a median 1%. It changed those stiffnesses and magnon speeds that we would give as values by a median 3%, and one in ten by over 14%, and it reversed the order's stability against small turns in 9 of the metals.", "The remaining notes are on the crystal's structure and ground state.", "The Mn ions lie on a symmetry axis and, by a rough count from the net moment, may have their d level partly filled, and no run started from a Jahn–Teller distortion that alternates from ion to ion. So r²SCAN+U+rVV10 could have missed a gap that needs such a distortion, or an order of the orbitals or charges.", "The ground state's Fermi level lies about 0.6 eV below a gap of about 2.7 eV, with 1 hole between them for every 15 atoms.", "The crystal comes out as a metal with its U, which suits insulators: a U favours moments, and an order of charges or orbitals that would open a gap can be missed."]}, "run_times": {"this_property": ["r²SCAN single point (15 atoms, 48 k-points, spin-polarised, light settings): 29 s on 4 vCPUs (Intel Xeon).", "r²SCAN single point with exchange couplings (15 atoms, 288 k-points, spin-polarised): 29 min on 4 vCPUs (Intel Xeon).", "UppASD, classical Heisenberg Monte Carlo temperature scan with the model's ground state and spin waves (2 spins and 304 couplings per cell, supercells of some thousands of spins): 2.1 min on 2 vCPUs (AMD EPYC).", "Together these used 2.0 vCPU-hours."]}}